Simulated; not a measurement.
{"formula": "Ta5Ga", "space_group": "Cmmm", "property": "electric field gradients and quadrupole couplings", "method": {"name": "r²SCAN", "program": "dft", "known_error": "In our tests on 74 crystals, 83 quadrupole couplings of various elements lay typically 10% from the measured ones, and within 25% four times in five, though small ones can be far off."}, "notes": ["The gradients are for atoms at rest. Vzz is the tensor's principal value of largest size. A coupling is the size of eQVzz/h, for the isotope's tabulated quadrupole moment Q (Stone, IAEA, INDC(NDS)-0833, 2021). A site's number counts its element's sites in the structure's order.", "Spin–orbit coupling is left out, which can move the gradients at and beside Ta. In our tests it moved some heavy elements' by next to nothing, and Bi's in Bi₂Se₃ by over half."], "caution": "Some of these results are doubtful; see the notes after them.", "values": {"sites": {"Ta1": {"Vzz_1e21_V_per_m2": -23.6, "asymmetry": 0.66, "isotope": "181Ta", "quadrupole_coupling_size_MHz": 1812, "highest_NQR_line_MHz": 371}, "Ta2": {"Vzz_1e21_V_per_m2": -11.4, "asymmetry": 0.18, "isotope": "181Ta", "quadrupole_coupling_size_MHz": 877, "highest_NQR_line_MHz": 187}, "Ta3": {"Vzz_1e21_V_per_m2": -9.4, "asymmetry": 0.68, "isotope": "181Ta", "quadrupole_coupling_size_MHz": 720, "highest_NQR_line_MHz": 147}, "Ga": {"Vzz_1e21_V_per_m2": 0.99, "asymmetry": 0.3, "Vzz_axis": "along c", "isotope": "69Ga", "quadrupole_coupling_size_MHz": 4.1, "highest_NQR_line_MHz": 2.08}}}, "structure": {"cell": {"a": 4.498, "b": 13.545, "c": 3.444}, "sites": [["Ta", "2a", 0, 0, 0], ["Ta", "4i", 0, 0.3327, 0], ["Ta", "4j", 0, 0.162, 0.5], ["Ga", "2c", 0.5, 0, 0.5]], "relaxed_in": "r²SCAN", "starting_structure": "a calculated one from the Alexandria database"}, "ground_state": {"method": "r²SCAN", "program": "dft", "energy_above_hull_meV_per_atom": 74, "magnetic_order": "none"}, "notes_on_the_results": {"notes": ["By Löwdin's projections, Ga's p orbital along the axis of Vzz holds 0.84 electrons, and the two across it 0.93 each on average. These counts move charge from anions to cations, so they compare only between sites with like neighbours, and to about 0.03 electron. In our tests an imbalance of under 0.2 electron followed the gradient poorly.", "At Ta1, Ta2 and Ta3, a coarser mesh of k-points may change the gradient by up to a quarter, or by 0.04 × 10²¹ V/m² where it is small."]}, "run_times": {"this_property": ["r²SCAN single point with electric field gradients (6 atoms, 3,900 k-points): 16 s on 16 vCPUs (AMD EPYC).", "r²SCAN single point with electric field gradients (6 atoms, 1,800 k-points): 28 s on 4 vCPUs (AMD EPYC).", "r²SCAN single point (6 atoms, 864 k-points): 39 s on 4 vCPUs (Intel Xeon).", "Together these used 8.7 vCPU-minutes."]}}